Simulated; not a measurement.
{"formula": "SrCa2PbS4", "space_group": "Imma", "property": "effective masses", "method": {"name": "r²SCAN+rVV10 without spin–orbit coupling or phonons, as the bare bands' conductivity masses, averaged over each edge's carriers at 300 K", "program": "The DFT code and BoltzTraP2 26.3.1", "known_error": "Without spin–orbit coupling, masses in compounds of Tl, Pb, Bi, Po or At can be far off, and in our tests on two lead chalcogenides were about four times the measured ones or more."}, "notes": ["A carrier's mass is the harmonic mean over directions.", "The distance to the next band is the least at one k-point, among the states within 0.1 eV of the edge.", "Spin–orbit coupling on its heavy atoms can change the masses markedly.", "Coordinates of k are in the reciprocal axes of the conventional cell.", "The remaining notes are on the crystal's structure and ground state.", "The gap in r²SCAN+rVV10 is typically 20 to 30% too narrow, by our tests.", "With spin–orbit coupling a gap in r²SCAN+rVV10 is usually too narrow, so it needn't be nearer the real one than the gap without."], "caution": "Some of these results are doubtful; see the notes after them.", "structure": {"cell": {"a": 8.236, "b": 8.27, "c": 11.67}, "sites": [["Sr", "4a", 0, 0, 0], ["Ca", "4b", 0, 0, 0.5], ["Ca", "4c", 0.25, 0.25, 0.25], ["Pb", "4d", 0.25, 0.25, 0.75], ["S", "8h", 0, 0.0108, 0.2548], ["S", "8i", 0.2407, 0.25, 0.4948]], "relaxed_in": "r²SCAN+rVV10", "starting_structure": "a calculated one from the Alexandria database"}, "values": {"electron_mass_mₑ": 0.5, "electron_masses_by_direction_mₑ": {"along a": 0.36, "along b": 0.39, "along c": 1.4}, "electron_density_of_states_mass_mₑ": 0.63, "effective_density_of_conduction_states_at_300_K_per_cm3": 1.3e+19, "conduction_bottom_at": "Γ", "distance_to_the_next_conduction_band_eV": 0.01, "hole_mass_mₑ": 0.9, "hole_masses_by_direction_mₑ": {"along b": 0.5, "along a": 0.81, "along c": 11}, "hole_density_of_states_mass_mₑ": 2.2, "effective_density_of_valence_states_at_300_K_per_cm3": 8.1e+19, "valence_top_at": "zone-boundary point k = (0, 0.5, 0.5)", "distance_to_the_next_valence_band_eV": 0.34}, "ground_state": {"method": "r²SCAN+rVV10", "program": "dft", "energy_above_hull_meV_per_atom": 21, "magnetic_order": "none"}, "notes_on_the_results": {"notes": ["With spin–orbit coupling the conduction bottom is at the zone-boundary point k = (0, 0.5, 0.5), so the electrons' masses may differ from these."]}, "run_times": {"this_property": ["r²SCAN+rVV10 single point with band energies, 6 runs (16 atoms, 3×3×3 k-mesh): from 10 s (bands at 183 k-points) to 36 s (bands at 320 k-points) on 16 vCPUs (Intel Xeon), summing to 2.3 min.", "BoltzTraP2, band interpolation and Boltzmann transport (16 atoms, 6 bands, 610 irreducible k-points): 10 s on 4 vCPUs (AMD EPYC).", "Together these used 38 vCPU-minutes."]}}